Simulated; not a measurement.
{"formula": "Pd2PtTe2", "space_group": "Ibam", "property": "optical response and colour of a metal", "method": {"name": "r²SCAN", "program": "dft", "known_error": "In our tests on 21 metals, its reflectance near 633 nm missed the measured one by 4 percentage points in the median, but by 19 to 28 in copper, TiN and AuAl₂, and in an earlier test by 38 in VN."}, "notes": ["The spectrum is that of independent particles, without local fields or spin–orbit coupling. The free electrons' damping isn't calculated, but taken as 0.1 eV. The transitions between bands are smeared by 0.1 eV, and their lifetimes, which would smooth peaks and dips, are left out.", "A reflectance is a flat surface's at normal incidence, and the colour is that of its mirror reflection in daylight. They and ε are means over polarisations. The film is free-standing and has that mean ε, and the sunlight is AM1.5G. The sphere is far smaller than the wavelength, and a value for a range is a mean over photon energy.", "The lowest plasmon is taken as the first energy at which ε₁ rises through zero with an ε₂ under 2, or under 5 if that zero is sharp. The strongest peak of energy loss can lie far higher. Over 8 eV ε₁ often grazes zero, so the plasmon can be many eV wide, and another zero could have counted. Its energy hasn't been tested against measurement."], "structure": {"cell": {"a": 6.537, "b": 11.082, "c": 5.54}, "sites": [["Pd", "8j", 0.1431, 0.3909, 0], ["Pt", "4a", 0, 0, 0.25], ["Te", "8j", 0.2468, 0.1486, 0]], "relaxed_in": "r²SCAN", "starting_structure": "a calculated one from the Alexandria database"}, "values": {"unscreened_plasma_energy_of_free_electrons_eV": 3.78, "least_unscreened_plasma_energy_over_polarisations_eV": 3.38, "polarisation_of_plasmon_and_onset": "along b", "lowest_plasmon_eV": 16.55, "interband_onset_eV": null, "reflectance_percent": {"450 nm": 47, "550 nm": 52, "633 nm": 56, "650 nm": 57}, "permittivity_at_633_nm": {"ε1": -3.5, "ε2": 16}, "interband_ε2": {"0.5 eV": 79, "0.75 eV": 41, "1 eV": 36, "1.25 eV": 24, "1.5 eV": 19, "2 eV": 15, "3 eV": 10, "5 eV": 6.3}, "plasmonic_quality_−ε1/ε2_at_633_nm": 0.21, "colour_CIELAB": {"L*": 77, "a*": 2, "b*": 6, "C*": 6}, "sunlight_absorbed_by_an_opaque_piece_percent": 41, "daylight_through_a_10_nm_film_percent": 32, "width_of_hyperbolic_range_eV": 0.0, "absorption_of_a_small_sphere_in_water_um2_per_um3": {"400 to 700 nm": 20, "700 to 1350 nm": 5.8}, "mean_interband_ε2_from_800_to_2500_nm": 36}, "ground_state": {"method": "r²SCAN", "program": "dft", "energy_above_hull_meV_per_atom": 78, "magnetic_order": "none"}, "notes_on_the_results": {"notes": ["The free electrons' plasma energy is 3.78 eV (3.4 along a, 4.0 along b and 3.9 along c). The plasmon is given for light polarised along b, where the crystal conducts best. That polarisation's ε₁ first rises through zero at 2.70 eV, but with an ε₂ of 8.1 that is too damped to count as a plasmon. The lowest zero that is sharp, or has little loss, is the plasmon at 16.55 eV.", "For light polarised along b, the ε₂ of the transitions between bands is already over 1 at 0.3 eV, the lowest energy that is looked at, so no onset is given. A clear window, in which it stays under 1 just above the plasmon, is looked for only where the plasmon lies under 5 eV.", "At 633 nm, by axis, ε is 0.46 + 16i along a, −9.7 + 13i along b and −1.2 + 20i along c. Depending on the polarisation, it reflects 49% along a, 65% along b and 55% along c, a contrast of 16 points.", "The absorption of a small sphere of it in water has no strong, clear peak between 0.5 and 5 eV, but rises to 63 μm² per μm³ by 5 eV. The sphere's plasmon needs ε₁ near −3.5 and a small ε₂.", "From 2.70 eV to 4.63 eV, ε₁ is negative for one polarisation and positive for another, and that is the widest of several such stretches. But to count as hyperbolic it has to be larger in size than ε₂ in both, and no such range is 0.05 eV wide. Within that stretch it comes nearest at 3.44 eV, where ε is −0.87 + 9.6i along a, 0.40 + 8.7i along b and 1.5 + 11i along c."]}, "run_times": {"this_property": ["r²SCAN single point with independent-particle optics (10 atoms, 300 k-points, 150-point k-mesh for the optics, 176 bands, k·p interpolation between the k-points): 3.3 min on 4 vCPUs (Intel Xeon)."]}}